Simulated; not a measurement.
{"formula": "YF3", "space_group": "P-3c1", "property": "surface energy and band edges", "of": {"face": "(1 0 -1 0)", "termination": "F, with YF at 0.20 Å, F at 0.39 Å and F at 1.80 Å beneath it as cut"}, "method": {"name": "r²SCAN on a slab, with HSE06 for the band edges that are marked so", "program": "dft", "known_error": "In our tests on ten faces, ionisation energies were on average 0.4 eV off in HSE06 and 0.8 in r²SCAN, and up to 1.1 and 1.7 too low (MgO), and seven faces' affinities 0.3 and 0.4 eV off on average, and up to 0.9 and 1.2; the surface energy is untested."}, "notes": ["The band edges are the crystal's own, and leave out the face's states in the gap.", "The cut breaks 25.5 Y–F (2.26 to 2.47 Å) bonds per nm², for the two new faces together.", "The slab is bare and stoichiometric. A learned potential (PET-OMat) chose its cut and starting positions, from which r²SCAN relaxed it, with its middle held. A reconstruction may have been missed.", "The remaining notes are on the crystal's structure and ground state.", "A real form can lie above another if it is made at high pressure or temperature. DFT can also misrank two forms, as r²SCAN puts rutile above anatase, and hcp Co above bcc.", "The gap of a halide in r²SCAN is typically 25 to 35% too narrow, by our tests."], "caution": "Some of these results are doubtful; see the notes after them.", "structure": {"cell": {"a": 6.765, "c": 6.95}, "sites": [["Y", "6f", 0.3458, 0, 0.25], ["F", "2a", 0, 0, 0.25], ["F", "4d", "1/3", "2/3", 0.1822], ["F", "12g", 0.0675, 0.3742, 0.9211]], "relaxed_in": "r²SCAN", "starting_structure": "a calculated one from the Materials Project", "slab": {"atoms": 72, "thickness_A": 17.6, "surface_cell": {"a": 6.77, "b": 6.95, "gamma": 90.0}}}, "values": {"surface_energy_J_per_m2": 0.83, "ionisation_energy_eV": 8.37, "electron_affinity_eV": -0.09, "ionisation_energy_hse06_eV": 9.47, "electron_affinity_hse06_eV": -0.55, "gap_at_face_eV": 7.52, "empty_surface_states_below_conduction_bottom_eV": 0.94, "tensile_surface_stress_averaged_over_directions_N_per_m": 1.9, "outer_atoms_move_out_from_slab_middle_A": {"F": 0.53}}, "ground_state": {"method": "r²SCAN", "program": "dft", "energy_above_hull_meV_per_atom": 27, "magnetic_order": "none"}, "notes_on_the_results": {"notes": ["The lowest of the face's empty states lies only 0.85 eV under the vacuum level, and so may reach well outside the face.", "The gap is wider than any in our tests, so the band edges may be off by more than in those.", "The remaining notes are on the crystal's structure and ground state.", "The crystal lies 27 meV per atom above another structure of this formula, a measured one (COD 4124705) in space group Pnma."]}, "run_times": {"this_property": ["The learned potential PET-OMat, first guess at the structure, which DFT may not use (24 atoms): 9 s on 4 vCPUs (Intel Xeon).", "The learned potential PET-OMat, screening and relaxations of candidate slabs, 4 runs (at most 128 atoms): from 1.7 min (1 face) to 11 min (12 faces) on 16 vCPUs (AMD EPYC), summing to 17 min.", "r²SCAN relaxation in a fixed cell, 8 runs (cell with vacuum): from 13 s (48 atoms, 9 k-points, 6 steps) to 80 s (120 atoms, 6 k-points, 7 steps) on 16 vCPUs (AMD EPYC), summing to 5.1 min.", "r²SCAN single point, 6 runs: from 8 s (24 atoms, 36 k-points) to 31 s (48 atoms, 4 k-points, cell with vacuum) on 4 vCPUs (AMD EPYC), summing to 99 s.", "r²SCAN single point, 9 runs (cell with vacuum): from 10 s (48 atoms, 9 k-points) to 50 s (120 atoms, 9 k-points) on 16 vCPUs (AMD EPYC), summing to 3.4 min.", "r²SCAN single point with band energies, 4 runs (9 k-points, cell with vacuum): from 19 s (72 atoms, bands at 8 k-points) to 1.7 min (120 atoms, bands at 17 k-points) on 16 vCPUs (AMD EPYC), summing to 4.3 min.", "r²SCAN single point with band energies, 2 runs (24 atoms, bands at 1 k-point): 6 s (18 k-points) and 9 s (3×3×3 k-mesh) on 4 vCPUs (AMD EPYC).", "HSE06 single point (24 atoms, 18 k-points): 13 s on 16 vCPUs (AMD EPYC).", "HSE06 single point, 4 runs (4 k-points, cell with vacuum): from 2.3 min (48 atoms) to 88 min (72 atoms) on 16 vCPUs (AMD EPYC), summing to 3.0 h.", "Together these used 55 vCPU-hours.", "These runs were for 4 cuts of its faces together."]}}